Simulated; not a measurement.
{"formula": "Mg4VN4", "space_group": "P-1", "property": "magnetic ground state among collinear orders", "method": {"name": "r²SCAN", "program": "dft", "known_error": "On insulators without a U in our tests, it told rightly whether a magnet has a net moment or is an antiferromagnet in 124 of 135, missed measured ordered moments by 0.4 μB on average, and gave an order to 9 of 22 that really have none. Its competing phases and elements may have used one too. Put on one zero, their energies agreed within 0.13 meV per atom in nine of ten, but about one magnetic run in fifty ended in another state."}, "notes": ["The moments are spins alone, and a site's is that within a sphere whose radius is about 0.4 of its atom's shortest bond.", "A label such as N1 counts that element's sites, in the structure's order."], "caution": "Some of these results are doubtful; see the notes after them.", "structure": {"cell": {"a": 5.351, "b": 5.346, "c": 8.178, "alpha": 71.42, "beta": 84.12, "gamma": 69.5}, "sites": [["Mg", "2i", 0.2276, 0.3312, 0.2952], ["Mg", "2i", 0.245, 0.5494, 0.9189], ["Mg", "2i", 0.2473, 0.9603, 0.0938], ["Mg", "2i", 0.2564, 0.7426, 0.5023], ["V", "2i", 0.2284, 0.1108, 0.7343], ["N", "2i", 0.0119, 0.3031, 0.88], ["N", "2i", 0.0143, 0.92, 0.6959], ["N", "2i", 0.3314, 0.3123, 0.5361], ["N", "2i", 0.4907, 0.819, 0.8794]], "relaxed_in": "r²SCAN", "starting_structure": "a calculated one from the Materials Project"}, "values": {"magnetic_order": "antiferromagnetic", "kind_of_order_is_decided_in_this_method": true, "net_moment_μB_per_formula_unit": 0.0, "site_moments_μB": {"V": [0.26, -0.26], "N1": [0.03, -0.03], "N3": [0.03, -0.03], "N4": [0.04, -0.04]}, "list_of_orders": [{"order": "parallel spins (0.5 μB on V)", "energy_meV_per_magnetic_atom": 0}, {"order": "the ground state's order (spins opposed in none of the V–V pairs at 4.75 Å, all at 4.79 Å and none at 5.08 Å)", "energy_meV_per_magnetic_atom": 4.0}, {"order": "spins opposed in all of the V–V pairs at 4.75 Å, none at 4.79 Å and none at 5.08 Å (0.5 μB on V)", "energy_meV_per_magnetic_atom": 4.7}, {"order": "spins opposed in none of the V–V pairs at 4.75 Å, none at 4.79 Å and all at 5.08 Å (0.5 μB on V)", "energy_meV_per_magnetic_atom": 5.7}]}, "ground_state": {"method": "r²SCAN", "program": "dft", "energy_above_hull_meV_per_atom": 53}, "notes_on_the_results": {"notes": ["By their coarse meshes of k-points, the list's energies can be several meV off.", "Spins are opposed in 1/3 of the V–V pairs at 4.77 Å and in none at 5.06 Å. The spins form alternating (1 −1 2) layers, 2.2 Å apart.", "This is the lowest state found from 18 collinear starts. The list's distances and energies, per V, are from rougher runs with fewer k-points, on the structure relaxed from parallel spins. With the two compared states relaxed and with the full k-points, this state lies 12.4 meV per V below parallel spins. The list leaves out further states, from +8.1 up.", "In r²SCAN, a gap as narrow as this crystal's is often half the real one, or less."]}}